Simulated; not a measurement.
{"series": "Ti(N(CH3)2)2Cl2* → Ti(N(CH3)2)2Cl* + Cl* on γ-TiAl(110)", "what_changes": "the layer that covers the face", "about": "These values are gathered from the members' own records, and the series may have further members that aren't given here. A pair of members is compared in the methods that have both. The methods disagree on it if two put it in opposite orders, each by more than any stated margin, and it's otherwise too close to tell if one is within that margin. Signs are counted likewise. A percentage is null where the mean size is within the margin. Agreement between methods doesn't show that they're right.", "quantities": [{"quantity": "the top above the free molecule, in eV", "methods_and_checks": ["Plane-wave PAW DFT. rev-vdW-DF2 made the structures and vibrations, from starts that learned potentials proposed, and r²SCAN+rVV10, optB88-vdW and RPBE are single points on those structures. optB88-vdW is close kin to rev-vdW-DF2, so their agreement shows little. RPBE has no dispersion, so it binds large fragments too weakly, to the slab and to each other. A star marks what is adsorbed. Energies are electronic, with no zero-point energy unless they say so. PET-MAD ran with D3 dispersion. A covered cell keeps its whole layer, and no barrier to getting through that is counted. Against 15 barriers of small molecules on Ru, Rh, Ir and NiAl, derived from measurements (three are those of functionals that match molecular beams, one of them RPBE), the mean absolute error was 0.41 eV (46% of the mean size) in rev-vdW-DF2, 0.50 (55%) in r²SCAN+rVV10, 0.35 (39%) in optB88-vdW and 0.16 (18%) in RPBE. On average rev-vdW-DF2 put the 7 from the gas 0.56 eV (77%) too low, the 5 splittings on the surface 0.29 eV (31%) too low and the 3 recombinations 0.28 eV (22%) too high. In rev-vdW-DF2, 29 differences between them of over 0.2 eV (0.87 on average) were 58% off, and 86% had the right sign. So rev-vdW-DF2 missed our pass mark (0.2 eV and 25%, with differences under 50% off and 85% right in sign). RPBE met it. Trends between faces are barely tested. No measured case had a halogen, a precursor or a large ligand, or was on Mo or a silicide. That check is of clean faces. Among spectators only two values were checked, water's binding among O on Ru and CO's barrier to burning among O on Rh (with 0.44 of a layer, against the measured 0.5), and the mean absolute error was 0.18 eV (20% of the mean size) in rev-vdW-DF2, 0.33 (37%) in r²SCAN+rVV10, 0.18 (21%) in optB88-vdW and 0.27 (30%) in RPBE. These are too few for a pass."], "members": [{"member": "none", "rev-vdW-DF2": -1.76, "r²SCAN+rVV10": -1.87, "optB88-vdW": -1.84, "RPBE": 0.04}, {"member": "CH3CH(CH2)CH3*, 5 in the cell, or 3.7 a nm² (CH3CH(CH2)CH3 is isobutyl, C4H9)", "note": "Its own record lists doubts. ", "rev-vdW-DF2": 1.28, "r²SCAN+rVV10": 1.18, "optB88-vdW": 0.97, "RPBE": 4.68}, {"member": "N(CH3)2*, 5 in the cell, or 3.7 a nm²", "note": "Its own record lists doubts. ", "rev-vdW-DF2": 0.78, "r²SCAN+rVV10": 0.53, "optB88-vdW": 0.55, "RPBE": 3.78}, {"member": "C2H5*, 8 in the cell, or 5.8 a nm²", "note": "Its own record lists doubts. ", "rev-vdW-DF2": 0.63, "r²SCAN+rVV10": 0.46, "optB88-vdW": 0.45, "RPBE": 2.63}, {"member": "H*, 9 in the cell, or 6.6 a nm²", "note": "Its own record lists doubts.", "rev-vdW-DF2": -2.04, "r²SCAN+rVV10": -2.19, "optB88-vdW": -2.18, "RPBE": -0.25}, {"member": "CH3*, 10 in the cell, or 7.3 a nm²", "note": "Its own record lists doubts.", "rev-vdW-DF2": 0.21, "r²SCAN+rVV10": -0.02, "optB88-vdW": 0.16, "RPBE": 1.91}, {"member": "Cl*, 10 in the cell, or 7.3 a nm²", "note": "Its own record lists doubts. ", "rev-vdW-DF2": -0.31, "r²SCAN+rVV10": -0.51, "optB88-vdW": -0.41, "RPBE": 2.97}, {"member": "Al*, 24 in the cell, or 17.5 a nm²", "note": "Its own record lists doubts.", "rev-vdW-DF2": -1.32, "r²SCAN+rVV10": -1.53, "optB88-vdW": -1.41, "RPBE": 0.58}, {"member": "Ti*, 26 in the cell, or 19.0 a nm²", "note": "Its own record lists doubts. ", "r²SCAN+rVV10": -7.01, "RPBE": -3.77}]}]}